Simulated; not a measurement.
{"formula": "CoGa5", "space_group": "I4/mcm", "property": "surface energy and work function", "of": {"face": "(1 0 1)", "terminations": ["Ga, with Co at 0.26 Å beneath it as cut", "3 Ga, with Ga at 1.05 Å beneath it as cut"]}, "method": {"name": "r²SCAN on a slab", "program": "dft", "known_error": "In our r²SCAN tests, work functions were 0.2 eV too low on average and up to 0.7 (37 faces of 16 crystals), and five elements' mean surface energies within 21% of measurement; compounds' are untested."}, "notes": ["The slab has no spin, so any moment that Co would take up at the face is left out.", "The surface stress is rough: in our test on one face of a metal, it went from 0.8 to 1.9 N/m with the mesh and the thickness.", "The cut breaks 25.2 Ga–Ga (2.59 to 2.78 Å) and 14.0 Co–Ga (2.31 to 2.60 Å) bonds per nm², for the two new faces together.", "The slab's two sides differ, so its energy and stress are their means, and any pair of numbers is in the order of the terminations.", "The slab is bare and stoichiometric. A learned potential (PET-OMat) chose its cut and starting positions, from which r²SCAN relaxed it, with its middle held. A reconstruction may have been missed, and no other thickness was tried.", "The remaining notes are on the crystal's structure and ground state.", "r²SCAN puts the magnetic metals Cr, Fe and Co too low in energy beside many of their compounds, so one that has been made can seem unstable, most of all where that element is among its competing phases."], "caution": "Some of these results are doubtful; see the notes after them.", "values": {"mean_surface_energy_J_per_m2": 1.13, "work_function_eV": [4.19, 4.22], "mean_tensile_surface_stress_averaged_over_directions_N_per_m": 0.6, "outer_atoms_move_out_from_slab_middle_A": [{"Ga": -0.41}, {"Ga": -0.1}]}, "structure": {"cell": {"a": 6.363, "c": 9.232}, "sites": [["Co", "4a", 0, 0, 0.25], ["Ga", "4c", 0, 0, 0], ["Ga", "16l", 0.1544, 0.6544, 0.145]], "relaxed_in": "r²SCAN", "starting_structure": "a guess, made by putting other elements into another crystal's structure, and relaxing or resizing it with learned potentials", "slab": {"atoms": 24, "thickness_A": 10.5, "surface_cell": {"a": 6.36, "b": 6.45, "gamma": 119.6}}}, "ground_state": {"method": "r²SCAN", "program": "dft", "energy_above_hull_meV_per_atom": 17, "magnetic_order": "none"}, "notes_on_the_results": {"notes": ["Another cut of this face, which the learned potential puts about as low or lower, wasn't calculated to the end or failed a check."]}, "run_times": {"this_property": ["The learned potential PET-OMat, first guess at the structure, which DFT may not use (12 atoms): 5 s on 4 vCPUs (AMD EPYC).", "The learned potential PET-OMat, screening and relaxations of candidate slabs, 3 runs (at most 112 atoms): from 58 s (1 face) to 5.6 min (12 faces) on 16 vCPUs (AMD EPYC), summing to 7.9 min.", "r²SCAN relaxation in a fixed cell, 5 runs (cell with vacuum): from 67 s (36 atoms, 36 k-points, 5 steps) to 5.4 min (48 atoms, 24 k-points, 9 steps) on 16 vCPUs (Intel Xeon), summing to 13 min.", "r²SCAN single point, 10 runs: from 47 s (12 atoms, 1,215 k-points) to 3.2 min (72 atoms, 45 k-points, cell with vacuum) on 16 vCPUs (Intel Xeon), summing to 17 min.", "Together these used 10 vCPU-hours.", "These runs were for 5 cuts of its faces together."]}}